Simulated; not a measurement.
{"formula": "KLiInI3", "space_group": "P2_1/m", "property": "Bader charges", "method": {"name": "r²SCAN+rVV10, with Bader's analysis of the density", "program": "our DFT code", "known_error": "In our tests on over 100 crystals, our DFT code's and VASP's mean charges of an element differed by 0.01 e in the median, and by about 0.3 e at most, in perchlorates, where our DFT code's match a calculation with all the electrons."}, "notes": ["Sites are numbered by element in the order of the structure's list, and are given only where an element's atoms differ by 0.05 e or more.", "A Bader charge is not an oxidation state: in a salt it's usually smaller, and in an alloy it also counts how the atoms share the space.", "Our own script averages the atoms' charges, and gives any maximum of the density on a bond between two like atoms of a non-metal or metalloid to those atoms.", "The values leave out spin–orbit coupling.", "The remaining notes are on the crystal's structure and ground state.", "The gap of a halide in r²SCAN+rVV10 is typically 25 to 35% too narrow, by our tests."], "structure": {"cell": {"a": 10.289, "b": 4.597, "c": 10.47, "beta": 94.49}, "sites": [["K", "2e", 0.1443, 0.25, 0.1919], ["Li", "2e", 0.0929, 0.25, 0.5921], ["In", "2e", 0.6262, 0.25, 0.1802], ["I", "2e", 0.118, 0.25, 0.8512], ["I", "2e", 0.6169, 0.25, 0.876], ["I", "2e", 0.8241, 0.25, 0.5263]], "relaxed_in": "r²SCAN+rVV10", "starting_structure": "a calculated one from the Alexandria database"}, "values": {"mean_charges_e": {"K": 0.83, "Li": 0.89, "In": 0.63, "I": -0.78}, "charges_of_unlike_sites_e": {"I1": -0.79, "I2": -0.68, "I3": -0.88}, "mean_basin_volumes_Å3": {"K": 22.8, "Li": 4.1, "In": 34.3, "I": 54.7}}, "ground_state": {"method": "r²SCAN+rVV10", "program": "our DFT code", "energy_above_hull_meV_per_atom": 50, "magnetic_order": "none"}, "notes_on_the_results": {"notes": ["The basins leave out 9% of the cell, where the density is under 0.001 electrons per bohr³."]}, "run_times": {"this_property": ["Our DFT code, r²SCAN+rVV10 single point with Bader charges (12 atoms, 84 k-points): 28 s on 16 vCPUs (Intel Xeon)."]}}